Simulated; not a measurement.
{"formula": "Sr3Rh4Cu2", "space_group": "C2/m", "property": "Bader charges", "method": {"name": "r²SCAN, with Bader's analysis of the density", "program": "our DFT code", "known_error": "In our tests on over 100 crystals, our DFT code's and VASP's mean charges of an element differed by 0.01 e in the median, and by about 0.3 e at most, in perchlorates, where our DFT code's match a calculation with all the electrons."}, "notes": ["Sites are numbered by element in the order of the structure's list, and are given only where an element's atoms differ by 0.05 e or more.", "A Bader charge is not an oxidation state: in a salt it's usually smaller, and in an alloy it also counts how the atoms share the space.", "Our own script averages the atoms' charges, and gives any maximum of the density on a bond between two like atoms of a non-metal or metalloid to those atoms.", "Electrons between the atoms, as in an electride, count as an atom's unless the density has a maximum there."], "caution": "The crystal's structure or ground state is in some doubt; see the notes after the results.", "values": {"mean_charges_e": {"Sr": 1.32, "Rh": -0.85, "Cu": -0.26}, "charges_of_unlike_sites_e": {"Rh1": -0.99, "Rh2": -0.72}, "mean_basin_volumes_Å3": {"Sr": 19.8, "Rh": 24.4, "Cu": 18.7}}, "structure": {"cell": {"a": 10.801, "b": 4.407, "c": 8.423, "beta": 104.11}, "sites": [["Sr", "2a", 0, 0, 0], ["Sr", "4i", 0.3756, 0, 0.6242], ["Rh", "4i", 0.0846, 0, 0.6309], ["Rh", "4i", 0.243, 0, 0.9182], ["Cu", "4i", 0.3291, 0, 0.2306]], "relaxed_in": "r²SCAN", "starting_structure": "a calculated one from the Alexandria database"}, "ground_state": {"method": "r²SCAN", "program": "our DFT code", "energy_above_hull_meV_per_atom": 32, "magnetic_order": "antiferromagnetic", "kind_of_order_is_decided_in_this_method": false}, "notes_on_the_results": {"notes": ["The remaining notes are on the crystal's structure and ground state.", "The magnetic order is undecided, since the lowest states are too close to rank with confidence. DFT often gives a metal weak moments that the real one lacks, so this one's may not be real.", "The ground state leaves out spin–orbit coupling, which is strong on Rh, and can change or remove the moments, and with them the order and any gap."]}, "run_times": {"this_property": ["Our DFT code, r²SCAN single point with Bader charges (18 atoms, 288 k-points, spin-polarised): 80 s on 16 vCPUs (AMD EPYC)."]}}